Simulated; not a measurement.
{"formula": "MoO3", "space_group": "Pnma", "property": "core-level shift in X-ray photoemission", "of": {"line": "O 1s", "reference": "IrO₂, in space group 136"}, "method": {"name": "r²SCAN without spin–orbit coupling, with a core electron taken out of one atom in a supercell of 128 atoms, and the valence electrons relaxed (ΔSCF). Our own script subtracts the reference crystal's result", "program": "VASP 6.6.1, with our DFT code and pydefect 0.10.1 for a charged supercell's images", "known_error": "In our tests on 16 lines of oxides with a gap, 11 shifts were 0.4 to 1.5 eV above the measured ones, by 1.1 on average, and the others, which were Ti's and those of the narrow-gap Bi₂O₂Se, were up to 0.8 below them."}, "notes": ["The hole leaves the supercell charged. The screening part includes a correction of +0.33 eV for its periodic images, with the electrons' permittivity of 4.1 to 5.8 that our DFT code gives in r²SCAN.", "Counted from the valence band's top, as the known error's measurements of such crystals are too, a shift tells as much of that top as of the atom's charge. Counted from the Fermi level, as most spectra are, the line would lie higher by up to that top's real distance from the conduction band. The top is r²SCAN's, whose error differs between kinds of state, so a small shift between two crystals with unlike tops may be the functional's.", "The sites of O are numbered as the structure lists them, and a value without a site is the mean over its atoms.", "A positive shift is a higher binding energy than the reference's. The initial-state part is from the level's depth in the ground state, and the screening part is positive where the hole is screened less well than in the reference. Satellites, vibrations and surfaces are left out.", "The level's depth is from the crystal's own cell, and the screening part from two runs of the supercell with the same settings, with the hole and without. There the hole's atom is a species of its own, and the others may have softer PAW files.", "The reference was calculated at its measured structure.", "The remaining notes are on the crystal's structure and ground state.", "A real form can lie above another if it is made at high pressure or temperature. DFT can also misrank two forms, as r²SCAN puts rutile above anatase, and hcp Co above bcc.", "The gap in r²SCAN+rVV10 is typically 20 to 30% too narrow, by our tests."], "caution": "The crystal's structure or ground state is in some doubt; see the notes after the results.", "structure": {"cell": {"a": 13.767, "b": 3.677, "c": 3.906}, "sites": [["Mo", "4c", 0.105, 0.25, 0.0779], ["O", "4c", 0.0889, 0.25, 0.5206], ["O", "4c", 0.2256, 0.25, 0.0345], ["O", "4c", 0.4338, 0.25, 0.4999]], "relaxed_in": "r²SCAN+rVV10", "starting_structure": "a measured one from the Crystallography Open Database"}, "values": {"binding_energy_from_the_valence_band_top_eV": 528.33, "binding_energy_shift_eV": -1.67, "initial_state_part_eV": -2.71, "screening_part_eV": 1.04, "binding_energy_from_the_valence_band_top_by_site_eV": {"O1": 528.17, "O2": 528.45, "O3": 528.37}, "binding_energy_shift_by_site_eV": {"O1": -1.83, "O2": -1.55, "O3": -1.63}, "initial_state_part_by_site_eV": {"O1": -2.82, "O2": -2.53, "O3": -2.79}, "screening_part_by_site_eV": {"O1": 0.99, "O2": 0.98, "O3": 1.16}, "counted_from": "the valence band's top", "reference_counted_from": "the Fermi level"}, "ground_state": {"method": "r²SCAN+rVV10", "program": "our DFT code", "energy_above_hull_meV_per_atom": 24, "magnetic_order": "none"}, "notes_on_the_results": {"notes": ["The remaining notes are on the crystal's structure and ground state.", "The crystal lies 24 meV per atom above another structure of this formula, in space group P2_1/c."]}, "run_times": {"this_property": ["Our DFT code, r²SCAN DFPT permittivity and Born charges with their ground state (16 atoms, 112 k-points, further k-points of its own for the field's response): 12 s on 16 vCPUs (AMD EPYC).", "pydefect, image-charge correction: 2 s on 4 vCPUs (AMD EPYC).", "Its runs, timed or not, include those on its reference."]}}